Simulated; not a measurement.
{"formula": "Ti3GaC", "space_group": "Cmmm", "property": "magnetic ground state among collinear orders", "method": {"name": "r²SCAN", "program": "dft", "known_error": "On metals with no moment on V to Ni or in an f shell in our tests, it told rightly whether a magnet has a net moment or is an antiferromagnet in 4 of 7, gave moments to 7 of 18 that have no magnetic order, and made weak magnets' moments several times too large. Its competing phases and elements may have used any of our builds. Put on one zero, their energies agreed within 0.13 meV per atom in nine of ten, but about one magnetic run in fifty ended in another state."}, "notes": ["The moments are spins alone, and a site's is that within a sphere whose radius is about 0.4 of its atom's shortest bond.", "A label such as Ti1 counts that element's sites, in the structure's order.", "r²SCAN can give a metal moments that are too large, or that the real one lacks, and can choose the wrong order."], "caution": "Some of these results are doubtful; see the notes after them.", "structure": {"cell": {"a": 5.76, "b": 12.153, "c": 4.104}, "sites": [["Ti", "4e", 0.25, 0.25, 0], ["Ti", "4g", 0.25, 0, 0], ["Ti", "4j", 0, 0.1265, 0.5], ["Ga", "4j", 0, 0.3671, 0.5], ["C", "4i", 0, 0.1254, 0]], "relaxed_in": "r²SCAN", "starting_structure": "a calculated one from the Alexandria database"}, "values": {"magnetic_order": "antiferromagnetic", "kind_of_order_is_decided_in_this_method": true, "net_moment_μB_per_formula_unit": 0.0, "site_moments_μB": {"Ti1": [0.04, -0.04, 0.0], "Ti2": [0.3, -0.3]}, "list_of_orders": [{"order": "the ground state's order (spins opposed in all of the bridged Ti2–Ti2 pairs at 2.88 Å, all of the Ti2–Ti2 pairs at 4.10 Å and half at 6.06 Å)", "energy_meV_per_magnetic_atom": -5.0}, {"order": "spins opposed in none of the bridged Ti2–Ti2 pairs at 2.88 Å, all of the Ti2–Ti2 pairs at 4.10 Å and all at 6.06 Å", "energy_meV_per_magnetic_atom": -4.3}, {"order": "spins opposed in none of the bridged Ti2–Ti2 pairs at 2.88 Å, all of the Ti2–Ti2 pairs at 4.10 Å and none at 6.06 Å", "energy_meV_per_magnetic_atom": -1.6}, {"order": "parallel spins", "energy_meV_per_magnetic_atom": 0}]}, "ground_state": {"method": "r²SCAN", "program": "dft", "energy_above_hull_meV_per_atom": 83}, "notes_on_the_results": {"notes": ["By their coarse meshes of k-points, the list's energies can be several meV off.", "The crystal lies 83 meV per atom above another structure of this formula, one from OQMD in space group Cmcm.", "Spins are opposed in half of the Ti2–Ti2 pairs at 2.88 Å and in all at 4.10 Å. The spins form (111) layers 1.6 Å apart, two up and two down.", "This is the lowest state found from 13 collinear starts. The list's distances and energies, per magnetic atom, are from rougher runs with fewer k-points, on the structure relaxed from parallel spins. With the two compared states relaxed and with the full k-points, this state lies 7.3 meV per magnetic atom below parallel spins. The list leaves out further states, from 0.0 up. The atoms that count as magnetic here are 1/3 of the Ti."]}}